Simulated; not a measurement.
{"series": "Ions by the loss of I from BIX, in the gas", "what_changes": "the ligand X", "about": "These values are gathered from the members' own records, and the series may have further members that aren't given here. A pair of members is compared in the methods that have both. The methods disagree on it if two put it in opposite orders, each by more than any stated margin, and it's otherwise too close to tell if one is within that margin. Signs are counted likewise. A percentage is null where the mean size is within the margin. Agreement between methods doesn't show that they're right.", "quantities": [{"quantity": "the threshold at 0 K of dissociative attachment, with the electron on what is lost, in eV", "methods_and_checks": ["A threshold is the least energy that an electron has to bring for the parts at rest, with no barrier or resonance calculated, and a negative one means that the step gives out energy. Single points in PySCF, in a triple-zeta basis with diffuse functions (quadruple zeta for CCSD(T)), on ωB97X-D3(BJ) structures, with a shared spin–orbit shift and, unless the value is vertical, zero-point energy. A member may never have been made. Each ion has the lowest form that any start reached. Other isomers weren't searched for, and may lie lower. Thresholds of attachment aren't checked against measurements."], "members": [{"member": "e⁻ + BHI → BH + I⁻ (X = H)", "ωB97M-V": -0.26, "PBE0-D3(BJ)": 0.23, "r²SCAN-D4": 0.37, "B2GP-PLYP-D3(BJ)": -0.02, "CCSD(T)": -0.28}, {"member": "e⁻ + BMeI → BMe + I⁻ (X = Me)", "ωB97M-V": -0.65, "PBE0-D3(BJ)": -0.16, "r²SCAN-D4": -0.08, "B2GP-PLYP-D3(BJ)": -0.38, "CCSD(T)": -0.63}, {"member": "e⁻ + BFI → BF + I⁻ (X = F)", "ωB97M-V": -1.84, "PBE0-D3(BJ)": -1.35, "r²SCAN-D4": -1.26, "B2GP-PLYP-D3(BJ)": -1.59, "CCSD(T)": -1.84}, {"member": "e⁻ + BClI → BCl + I⁻ (X = Cl)", "ωB97M-V": -1.24, "PBE0-D3(BJ)": -0.74, "r²SCAN-D4": -0.68, "B2GP-PLYP-D3(BJ)": -0.95, "CCSD(T)": -1.24}, {"member": "e⁻ + BBrI → BBr + I⁻ (X = Br)", "ωB97M-V": -1.13, "PBE0-D3(BJ)": -0.65, "r²SCAN-D4": -0.6, "B2GP-PLYP-D3(BJ)": -0.84, "CCSD(T)": -1.13}, {"member": "e⁻ + BI2 → BI + I⁻ (X = I)", "ωB97M-V": -0.94, "PBE0-D3(BJ)": -0.5, "r²SCAN-D4": -0.46, "B2GP-PLYP-D3(BJ)": -0.66, "CCSD(T)": -0.96}], "agreement": {"margin": 0.05, "all methods": {"on_each_member's_sign": {"agree": 5, "disagree": 1}, "on_each_pair's_order": {"agree": 15, "disagree": 0}}, "PBE0-D3(BJ) against ωB97M-V": {"on_each_member's_sign": {"agree": 5, "disagree": 1}, "on_each_pair's_order": {"agree": 15, "disagree": 0}, "mean_difference": 0.482, "mean_absolute_difference_as_percent_of_the_mean_size": 47.7, "mean_absolute_difference_in_changes_between_members_as_percent_of_their_mean_size": 3.3}, "r²SCAN-D4 against ωB97M-V": {"on_each_member's_sign": {"agree": 5, "disagree": 1}, "on_each_pair's_order": {"agree": 15, "disagree": 0}, "mean_difference": 0.558, "mean_absolute_difference_as_percent_of_the_mean_size": 55.3, "mean_absolute_difference_in_changes_between_members_as_percent_of_their_mean_size": 9.2}, "B2GP-PLYP-D3(BJ) against ωB97M-V": {"on_each_member's_sign": {"agree": 5, "disagree": 0, "too_close_to_tell": 1}, "on_each_pair's_order": {"agree": 15, "disagree": 0}, "mean_difference": 0.27, "mean_absolute_difference_as_percent_of_the_mean_size": 26.7, "mean_absolute_difference_in_changes_between_members_as_percent_of_their_mean_size": 3.9}, "CCSD(T) against ωB97M-V": {"on_each_member's_sign": {"agree": 6, "disagree": 0}, "on_each_pair's_order": {"agree": 15, "disagree": 0}, "mean_difference": -0.00333, "mean_absolute_difference_as_percent_of_the_mean_size": 1.0, "mean_absolute_difference_in_changes_between_members_as_percent_of_their_mean_size": 2.6}}}, {"quantity": "the threshold at 0 K of dissociative ionisation, in eV", "methods_and_checks": ["A threshold is the least energy that an electron has to bring for the parts at rest, with no barrier or resonance calculated, and a negative one means that the step gives out energy. Single points in PySCF, in a triple-zeta basis with diffuse functions (quadruple zeta for CCSD(T)), on ωB97X-D3(BJ) structures, with a shared spin–orbit shift and, unless the value is vertical, zero-point energy. A member may never have been made. Each ion has the lowest form that any start reached. Other isomers weren't searched for, and may lie lower. The check that follows covers only the members that are marked as within it. On 16 measured thresholds of dissociative ionisation (of halomethanes, three hydrides and three carbonyls), ωB97M-V is off by a mean of 0.25 eV (2.1%), which passes the limit of 3% that was set beforehand, as do its trends."], "members": [{"member": "e⁻ + BHI → BH⁺ + I + 2 e⁻ (X = H)", "ωB97M-V": 12.4, "PBE0-D3(BJ)": 12.73, "r²SCAN-D4": 12.73, "B2GP-PLYP-D3(BJ)": 12.41, "CCSD(T)": 12.44}, {"member": "e⁻ + BMeI → BMe⁺ + I + 2 e⁻ (X = Me)", "ωB97M-V": 11.06, "PBE0-D3(BJ)": 11.34, "r²SCAN-D4": 11.28, "B2GP-PLYP-D3(BJ)": 11.14, "CCSD(T)": 11.17}, {"member": "e⁻ + BFI → BF⁺ + I + 2 e⁻ (X = F)", "ωB97M-V": 12.17, "PBE0-D3(BJ)": 12.46, "r²SCAN-D4": 12.43, "B2GP-PLYP-D3(BJ)": 12.21, "CCSD(T)": 12.22}, {"member": "e⁻ + BClI → BCl⁺ + I + 2 e⁻ (X = Cl)", "ωB97M-V": 11.63, "PBE0-D3(BJ)": 11.94, "r²SCAN-D4": 11.88, "B2GP-PLYP-D3(BJ)": 11.7, "CCSD(T)": 11.69}, {"member": "e⁻ + BBrI → BBr⁺ + I + 2 e⁻ (X = Br)", "ωB97M-V": 11.49, "PBE0-D3(BJ)": 11.77, "r²SCAN-D4": 11.71, "B2GP-PLYP-D3(BJ)": 11.55, "CCSD(T)": 11.53}, {"member": "e⁻ + BI2 → BI⁺ + I + 2 e⁻ (X = I)", "ωB97M-V": 11.26, "PBE0-D3(BJ)": 11.52, "r²SCAN-D4": 11.45, "B2GP-PLYP-D3(BJ)": 11.29, "CCSD(T)": 11.23}], "agreement": {"margin": 0.05, "all methods": {"on_each_member's_sign": {"agree": 6, "disagree": 0}, "on_each_pair's_order": {"agree": 15, "disagree": 0}}, "PBE0-D3(BJ) against ωB97M-V": {"on_each_member's_sign": {"agree": 6, "disagree": 0}, "on_each_pair's_order": {"agree": 15, "disagree": 0}, "mean_difference": 0.292, "mean_absolute_difference_as_percent_of_the_mean_size": 2.5, "mean_absolute_difference_in_changes_between_members_as_percent_of_their_mean_size": 4.7}, "r²SCAN-D4 against ωB97M-V": {"on_each_member's_sign": {"agree": 6, "disagree": 0}, "on_each_pair's_order": {"agree": 15, "disagree": 0}, "mean_difference": 0.245, "mean_absolute_difference_as_percent_of_the_mean_size": 2.1, "mean_absolute_difference_in_changes_between_members_as_percent_of_their_mean_size": 8.9}, "B2GP-PLYP-D3(BJ) against ωB97M-V": {"on_each_member's_sign": {"agree": 6, "disagree": 0}, "on_each_pair's_order": {"agree": 15, "disagree": 0}, "mean_difference": 0.0483, "mean_absolute_difference_as_percent_of_the_mean_size": 0.4, "mean_absolute_difference_in_changes_between_members_as_percent_of_their_mean_size": 5.1}, "CCSD(T) against ωB97M-V": {"on_each_member's_sign": {"agree": 6, "disagree": 0}, "on_each_pair's_order": {"agree": 15, "disagree": 0}, "mean_difference": 0.045, "mean_absolute_difference_as_percent_of_the_mean_size": 0.5, "mean_absolute_difference_in_changes_between_members_as_percent_of_their_mean_size": 8.0}}}, {"quantity": "the threshold at 0 K of dissociative attachment, with the electron on what remains, in eV", "methods_and_checks": ["A threshold is the least energy that an electron has to bring for the parts at rest, with no barrier or resonance calculated, and a negative one means that the step gives out energy. Single points in PySCF, in a triple-zeta basis with diffuse functions (quadruple zeta for CCSD(T)), on ωB97X-D3(BJ) structures, with a shared spin–orbit shift and, unless the value is vertical, zero-point energy. A member may never have been made. Each ion has the lowest form that any start reached. Other isomers weren't searched for, and may lie lower. Thresholds of attachment aren't checked against measurements."], "members": [{"member": "e⁻ + BHI → BH⁻ + I (X = H)", "ωB97M-V": 2.53, "PBE0-D3(BJ)": 2.82, "r²SCAN-D4": 2.85, "B2GP-PLYP-D3(BJ)": 2.75, "CCSD(T)": 2.56}, {"member": "e⁻ + BClI → BCl⁻ + I (X = Cl)", "ωB97M-V": 1.82, "PBE0-D3(BJ)": 2.11, "r²SCAN-D4": 2.13, "B2GP-PLYP-D3(BJ)": 2.03, "CCSD(T)": 1.82}, {"member": "e⁻ + BBrI → BBr⁻ + I (X = Br)", "ωB97M-V": 1.66, "PBE0-D3(BJ)": 1.95, "r²SCAN-D4": 1.97, "B2GP-PLYP-D3(BJ)": 1.87, "CCSD(T)": 1.64}, {"member": "e⁻ + BI2 → BI⁻ + I (X = I)", "ωB97M-V": 1.44, "PBE0-D3(BJ)": 1.74, "r²SCAN-D4": 1.75, "B2GP-PLYP-D3(BJ)": 1.66, "CCSD(T)": 1.43}], "agreement": {"margin": 0.05, "all methods": {"on_each_member's_sign": {"agree": 4, "disagree": 0}, "on_each_pair's_order": {"agree": 6, "disagree": 0}}, "PBE0-D3(BJ) against ωB97M-V": {"on_each_member's_sign": {"agree": 4, "disagree": 0}, "on_each_pair's_order": {"agree": 6, "disagree": 0}, "mean_difference": 0.292, "mean_absolute_difference_as_percent_of_the_mean_size": 15.7, "mean_absolute_difference_in_changes_between_members_as_percent_of_their_mean_size": 0.9}, "r²SCAN-D4 against ωB97M-V": {"on_each_member's_sign": {"agree": 4, "disagree": 0}, "on_each_pair's_order": {"agree": 6, "disagree": 0}, "mean_difference": 0.313, "mean_absolute_difference_as_percent_of_the_mean_size": 16.8, "mean_absolute_difference_in_changes_between_members_as_percent_of_their_mean_size": 0.9}, "B2GP-PLYP-D3(BJ) against ωB97M-V": {"on_each_member's_sign": {"agree": 4, "disagree": 0}, "on_each_pair's_order": {"agree": 6, "disagree": 0}, "mean_difference": 0.215, "mean_absolute_difference_as_percent_of_the_mean_size": 11.5, "mean_absolute_difference_in_changes_between_members_as_percent_of_their_mean_size": 1.2}, "CCSD(T) against ωB97M-V": {"on_each_member's_sign": {"agree": 4, "disagree": 0}, "on_each_pair's_order": {"agree": 6, "disagree": 0}, "mean_difference": 0.0, "mean_absolute_difference_as_percent_of_the_mean_size": 0.8, "mean_absolute_difference_in_changes_between_members_as_percent_of_their_mean_size": 4.7}}}]}